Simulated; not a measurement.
{"formula": "Zr2Te2Se", "space_group": "P-3m1", "property": "plasma frequency and Fermi velocity", "method": {"name": "r²SCAN+rVV10", "program": "The DFT code and BoltzTraP2 26.3.1", "known_error": "In our tests on 28 metals, its plasma frequencies missed the measured ones by 13% in the median and were mostly too high, most of all in the magnets Fe and FeSn, at 1.7 and 2.6 times the measured."}, "notes": ["BoltzTraP2 interpolated the bands from 449 irreducible k-points. The sums over the Fermi surface are at 300 K, without spin–orbit coupling. The plasma frequency is Drude's, unscreened. All electrons are taken to have one mean free path λ, which isn't calculated. Correlations that make electrons heavier are left out."], "structure": {"cell": {"a": 3.926, "c": 9.995}, "sites": [["Zr", "2d", "1/3", "2/3", 0.1489], ["Te", "2d", "1/3", "2/3", 0.6687], ["Se", "1a", 0, 0, 0]], "relaxed_in": "r²SCAN+rVV10", "starting_structure": "a calculated one from the Alexandria database"}, "values": {"plasma_frequency_eV": 3.03, "rms_fermi_velocity_1e5_m_per_s": 5.28, "resistivity_times_mean_free_path_1e-16_ohm_m2": 30.2, "lowest_plasma_frequency_eV": 1.16, "highest_plasma_frequency_eV": 3.61, "resistivity_times_mean_free_path_along_best_axis_1e-16_ohm_m2": 21.6, "resistivity_times_mean_free_path_along_worst_axis_1e-16_ohm_m2": 155}, "ground_state": {"method": "r²SCAN+rVV10", "program": "dft", "energy_above_hull_meV_per_atom": 77, "magnetic_order": "none"}, "notes_on_the_results": {"notes": ["The plasma frequency is 3.61 eV in the ab plane and 1.16 along c, with a root mean square of 3.03. On their own k-mesh, these sums have 0.33 states per eV and atom at the Fermi level.", "The resistivity times λ is 21.6 × 10⁻¹⁶ Ω m² in the ab plane and 155 along c, with a harmonic mean of 30.2."]}, "run_times": {"this_property": ["r²SCAN+rVV10 single point with band energies (5 atoms, 400 k-points, bands at 69 k-points): 13 s on 4 vCPUs (AMD EPYC).", "r²SCAN+rVV10 single point with band energies, 4 runs (5 atoms, 400 k-points): from 7 s (bands at 204 k-points) to 8 s (bands at 320 k-points) on 16 vCPUs, summing to 31 s.", "BoltzTraP2, band interpolation and Boltzmann transport, 3 runs (5 atoms, 5 bands): from 4 s (69 irreducible k-points) to 4 s (449 irreducible k-points) on 4 vCPUs (Intel Xeon), summing to 12 s.", "Together these used 9.9 vCPU-minutes."]}}